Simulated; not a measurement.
{"property": "capture of carriers at a defect's level", "host": "rutile TiO₂", "formula": "TiO2", "space_group": "P4_2/mnm", "defect": "Fe on a site of Ti", "symbol": "Fe_Ti", "level": "(-1/-2)", "series": ["Capture at the levels of Fe_Ti in rutile TiO₂", "Capture at the (-1/-2) level of Fe_Ti in rutile TiO₂, alone and with a neighbouring defect", "Capture at the (-1/-2) level of defects on a site of Ti in rutile TiO₂", "Capture at the (-1/-2) level of Fe on a cation's site, in several hosts"], "method": "Every value is calculated by DFT, and not measured, in our plane-wave PAW DFT code. Each is under its method's name: the screened hybrid HSE06; DD-r²SCAN, which is r²SCAN with a share of 1/ε∞ = 0.143 of unscreened exact exchange; the middle-range hybrid HISS; or plain r²SCAN, whose gap is too narrow. The cell has 144 sites, on r²SCAN's lattice, with one mean-value k-point and smooth cutoffs centred on 510 eV (HSE06 and HISS) and 540 eV (DD-r²SCAN and r²SCAN). Each charge's start came from a search of many sites, shapes and spins in r²SCAN and HSE06. HSE06 relaxed those starts. To find two states that a downhill path joins, one charge's structure is then given the other charge and relaxed. Each method relaxed both states at those spins, and followed each along the line through the minima, with closed shells kept unpolarised. Lower electronic states were searched for at both minima's structures, and not at the other points. The points take a looser SCF tolerance than the default, which moved a test's energy by under 0.2 meV. Where the carrier leaves its orbital on the defect, the difference of the two curves is extended as a straight line. Levels have Kumagai and Oba's correction (Phys. Rev. B 89, 195205), and count from that method's own band edges. The ions beyond the cell are added, as a second vibration that a point charge displaces, to the relaxation energies, Huang–Rhys factors, light, barriers and cross-sections. Cross-sections follow Alkauskas, Yan and Van de Walle (Phys. Rev. B 90, 075202), on each method's anharmonic curves. All take HSE06's electron–phonon coupling with the bands within 26 meV of the edge, uncorrected for the cell's charge, and a point charge's Sommerfeld factor at HSE06's harmonic mean mass. That analysis is by our own code. There is no spin–orbit coupling, dispersion term, vibrational entropy or narrowing of the gap by vibrations.", "lab_check": {"result": "This kind missed most of the marks that were set before it was compared with measurements. Only its levels passed. The figures are HSE06's, mostly for Si, Ge and GaN, and no gate oxide or silicon nitride was checked.", "levels": "Passed in HSE06 and DD-r²SCAN, and missed in the other two. 55 of 57 were found, and missed by 0.13 eV on average (10% of the gap), and by up to 0.67. DD-r²SCAN's missed by 0.13, HISS's by 0.18 and r²SCAN's by 0.28. Differences within a host missed by 0.14 eV, which is 90% of their mean size, though those over 0.2 eV had the right sign in 93% of pairs. The only three in oxides (Ga₂O₃ and ZnO) were all about 0.4 eV too shallow (34 to 71% of their depth). HSE06's gaps of GaN and AlN are 8% too narrow, and the other hybrids' 5 to 16% too wide. Oxides' gaps may be further off.", "relaxation_energies": "Missed. 20 were too large by 0.17 eV on average (53% of the measured mean), as an offset and not a factor, and the other hybrids' were larger still. In GaN about 0.07 eV of that comes from how the measured ones are defined. Changes within a host were good to 28%, and those over 0.1 eV had the right sign in 96% of pairs. Ten phonon energies were 37% too low, largely as they leave out the ions beyond the cell.", "light": "Missed. All 16 energies were too low, by 0.45 eV on average (17%; DD-r²SCAN's missed by 12% and HISS's by 11%) and by up to 1.3 in ZnO, though changes over 0.2 eV within a host all had the right sign. Ten widths in GaN were within 11% on average, but their order was unreliable.", "cross_sections": "Missed badly. 30 of 44 got a value. The 16 that release under three times their relaxation energy were off by a median factor of 10, and by up to 10⁵. The other 14 were off by a median factor of about 6,000, and by up to 10¹⁰ or more, nearly all too low, as were all 7 at attractive centres.", "barriers": "Missed. The cross-sections' own had a value for only 11, which missed by 0.02 eV on average, or as much as their size. Of the 16 classical barriers on the curves, 8 were under 0.1 eV, and the rest were 0.12 to 2.3 eV. So a high barrier or a small cross-section here doesn't show that the real capture is slow."}, "known_error": "A random sample, of 69 levels of 25 defects, was repeated in HSE06 in a cell about twice as large, at one k-point. In gaps over 2 eV the levels moved by 0.3% of the gap on average, the relaxation energies by 1.5% of their mean and the barriers by 5% of theirs. In narrower gaps those were 1.3%, 7% and 27%, the last mostly in a few cases. Cross-sections typically moved under twofold, but at worst by over 10⁵ (in Ge). By the later, fuller set of those repeats, about one in nine distances between the minima, and one in seven Huang–Rhys factors, moved by 10% or more. Searching 26 crossings in all coordinates changed their barriers by about 20% of their mean, and lowered 5 by over 0.1 eV. In a small cell, VASP's HSE06 repeated 172 sums of the two relaxation energies to 0.3% of their mean in the wider gaps, and to 0.5% in the narrower. In one more it ended in another electronic state, and was 55% higher. A barrier that rests on an extended curve is rough. Searching 47 defects again, with three times the random moves, found a state that was over 0.1 eV lower at 5 of their 154 stable charges (3%), all in oxides.", "definitions": "Q is the mass-weighted distance along the straight line from the higher charge's minimum (x = 0) to the lower's (x = 1). A charge's relaxation energy is its energy at the other's structure above its own minimum. Its phonon energy is from the cell's curvature along Q about that minimum, and its Huang–Rhys factor counts the phonons in its relaxation. A barrier on the curves is the least classical energy at which the two states meet, with the carrier at its band's edge. Tunnelling or a crossing off the line can make a real activation energy far lower, and a repulsive centre's field adds to it. Marcus's is (released − λ)²/4λ, for the mean relaxation energy λ, where the two are within twofold. A capture is inverted if it releases more than the final charge's relaxation energy. Light's energies are vertical ones, between the level and that band's edge. They're given where they lie in the gap and both charges keep the carrier on the defect, and don't show that it glows. A width is at half height, for a Gaussian. It takes one vibration along the line for all those in the cell, and so is narrower than they would give wherever soft and stiff ones both take part. A cross-section is for direct capture by many phonons alone, into one final structure, and is the coefficient over √(3kT/m), with the density-of-states mass. It leaves out capture through excited or hydrogen-like states, other vibrations, Auger capture and light, so a real one can be far larger. The carrier is taken to be in its band, though many oxides trap holes by themselves. A host's atom between the sites, with an empty site beside it, has sometimes just swung aside by about 1 Å, with its bonds whole. A small v is a vacancy.", "notes_with_values_in_HSE06_unless_they_name_another_method": ["This host has a very soft polar vibration, so its values depend more than most on the cell and the lattice.", "In this host HSE06 traps a hole with no defect, about 0.23 eV from its band's edge, and an electron about 0.21 eV from its own. So a defect binds one only by as much as its level is deeper than that.", "Some of these results are doubtful; see the notes after them."], "band_gap_eV": {"HSE06": 3.42, "DD-r²SCAN": 3.47, "HISS": 4.16, "r²SCAN": 2.22}, "level_above_valence_band_eV": {"HSE06": 2.59, "DD-r²SCAN": 2.77, "HISS": 2.93, "r²SCAN": 1.98}, "distance_between_the_minima_u½Å": {"HSE06": 2.86, "DD-r²SCAN": 2.18, "HISS": 1.28, "r²SCAN": 1.22}, "longest_move_of_an_atom_Å": {"HSE06": 0.11, "DD-r²SCAN": 0.1, "HISS": 0.11, "r²SCAN": 0.07}, "part_of_each_relaxation_energy_from_ions_beyond_the_cell_eV": 0.26, "states": [{"charge": -1, "net_spin_μB": 5, "structure_in_HSE06": "One Fe lies on a 6-fold site of Ti, with 6 O at 2.00 to 2.02 Å.", "relaxation_energy_eV": {"HSE06": 0.87, "DD-r²SCAN": 0.83, "HISS": 0.98, "r²SCAN": 0.62}, "phonon_energy_meV": {"HSE06": 27, "DD-r²SCAN": 33, "HISS": 62, "r²SCAN": 45}, "Huang_Rhys_factor": {"HSE06": 26.0, "DD-r²SCAN": 20.0, "HISS": 14.0, "r²SCAN": 11.0}}, {"charge": -2, "net_spin_μB": 4, "structure_in_HSE06": "One Fe lies on a 6-fold site of Ti, with 6 O at 2.04 to 2.10 Å.", "relaxation_is_a_rough_one_from_an_extended_curve_in": "DD-r²SCAN and r²SCAN", "relaxation_energy_eV": {"HSE06": 0.82, "DD-r²SCAN": 0.76, "HISS": 0.94, "r²SCAN": 0.48}, "phonon_energy_meV": {"HSE06": 25, "DD-r²SCAN": 30, "HISS": 58, "r²SCAN": 38}, "Huang_Rhys_factor": {"HSE06": 25.0, "DD-r²SCAN": 19.0, "HISS": 15.0, "r²SCAN": 8.8}}], "electron_capture": {"reaction": "Fe_Ti(-1) + e⁻ → Fe_Ti(-2)", "centre": "repulsive", "energy_released_eV": {"HSE06": 0.83, "DD-r²SCAN": 0.7, "HISS": 1.23, "r²SCAN": 0.24}, "barrier_rests_on_an_extended_curve_in": "HSE06, DD-r²SCAN, HISS and r²SCAN", "barrier_on_the_curves_eV": {"HSE06": 0.0, "DD-r²SCAN": 0.0, "HISS": 0.02, "r²SCAN": 0.03}, "Marcus's_barrier_eV": {"HSE06": 0.0, "DD-r²SCAN": 0.0, "HISS": 0.02, "r²SCAN": 0.04}, "emitted_light_eV": {"HISS": 0.28}, "absorbed_light_that_frees_the_carrier_eV": {"HSE06": 1.7, "DD-r²SCAN": 1.53, "HISS": 2.21, "r²SCAN": 0.85}, "direct_multiphonon_cross_section_at_300_K_cm²": {"HSE06": 8.4e-15, "DD-r²SCAN": 4.9e-15, "HISS": 1e-15, "r²SCAN": 6.5e-16}, "its_range_among_the_hybrids_in_decades": 0.9, "in_HSE06": {"coupling_eV_per_u½Å": 0.024, "coupling_taken_at": "Fe_Ti(-2)", "Sommerfeld_factor_at_300_K": 0.88, "coefficient_at_300_K_cm³_per_s": 1e-07, "cross_section_cm²": {"150 K": 1.3e-14, "450 K": 6.2e-15}, "its_activation_energy_near_300_K_eV": -0.02}}, "hole_capture": {"reaction": "Fe_Ti(-2) + h⁺ → Fe_Ti(-1)", "centre": "attractive", "energy_released_eV": {"HSE06": 2.59, "DD-r²SCAN": 2.77, "HISS": 2.93, "r²SCAN": 1.98}, "Marcus's_barrier_eV": {"HSE06": 0.9, "DD-r²SCAN": 1.23, "HISS": 1.01, "r²SCAN": 0.93}, "emitted_light_eV": {"HSE06": 1.72, "DD-r²SCAN": 1.94, "HISS": 1.95, "r²SCAN": 1.36}, "its_width_at_0_K_eV": {"HSE06": 0.47, "DD-r²SCAN": 0.48, "HISS": 0.61, "r²SCAN": 0.49}, "absorbed_light_that_frees_the_carrier_eV": {"HSE06": 3.41, "HISS": 3.87}, "doubts_on_the_cross_section": "With the coupling at Fe_Ti(-1) instead, HSE06 gives 4.2e-22 cm², though that coupling may be another orbital's. An attractive centre often captures much faster through its hydrogen-like states.", "direct_multiphonon_cross_section_at_300_K_cm²": {"HSE06": "under 1e-24", "DD-r²SCAN": "under 1e-24", "HISS": "under 1e-24", "r²SCAN": 1.1e-23}, "in_HSE06": {"coupling_eV_per_u½Å": 0.0008, "coupling_taken_at": "Fe_Ti(-2)", "Sommerfeld_factor_at_300_K": 1.6}}, "agreement_between_methods": {"the_level_lies": {"in the gap's upper half": "HSE06, DD-r²SCAN, HISS and r²SCAN"}, "the_lower_barrier_on_the_curves_is": {"the electron's": "HSE06, DD-r²SCAN, HISS and r²SCAN"}, "the_electron's_capture_is": {"inverted": "HSE06 and HISS", "not inverted": "DD-r²SCAN and r²SCAN"}, "the_hole's_capture_is": {"inverted": "HSE06, DD-r²SCAN, HISS and r²SCAN"}, "range_of_λ_among_the_hybrids_as_percent_of_its_mean": 19}, "atoms_in_HSE06": {"orbital_that_takes_the_carrier": "By Löwdin's projections at x = 0.5 and one k-point, which can make like atoms differ, it has 86% on Fe1 (mostly d), and 1% on the half of the atoms that is furthest from the defect.", "bonds_and_near_distances_that_change_most_Å_from_-1_to_-2": ["O7–Ti1 1.938 → 2.058", "Ti1–O9 2.035 → 1.918", "Ti2–O8 2.021 → 1.908", "Ti2–O10 1.945 → 2.057", "O2–Fe1 2.002 → 2.104", "O1–Fe1 2.001 → 2.102"], "columns": "atom | place at x = 0, in Å from the defect's middle | move to x = 1, in Å | moments at x = 0 and 1, in μB | Bader charges likewise", "nearest_atoms": ["Fe1 | 0.00 0.00 0.00 | 0.00 -0.01 0.00 | 4.21 3.62 | 2.00 1.55", "O5 | -1.43 -1.43 0.00 | -0.02 -0.02 0.00 | 0.08 0.04 | -1.21 -1.21", "O6 | 1.43 1.43 0.00 | 0.02 0.01 0.00 | 0.08 0.04 | -1.21 -1.21", "O7 | 3.19 -1.40 0.00 | -0.01 -0.01 0.00 | 0.00 0.00 | -1.24 -1.23", "Ti1 | 4.55 -0.02 0.00 | 0.08 0.07 0.00 | 0.00 0.00 | 2.45 2.45", "O8 | -1.41 3.21 2.96 | -0.01 0.02 0.01 | 0.00 0.00 | -1.23 -1.24", "Ti2 | 0.04 4.61 2.95 | -0.08 -0.07 0.00 | 0.00 0.00 | 2.46 2.45", "O9 | 6.00 1.40 0.00 | -0.01 0.00 0.00 | 0.00 0.00 | -1.23 -1.24", "O10 | 1.41 6.00 2.95 | 0.01 0.00 -0.01 | 0.00 0.00 | -1.24 -1.23"]}, "curves_in_HSE06": {"columns": "x | Q in u½Å | the cell's energy in eV above its own minimum, of Fe_Ti(-1) | of Fe_Ti(-2). Brackets mark a point that the curve leaves out, as one charge's electrons are changing their state there or before it, and a dash one that wasn't obtained.", "points": ["-1.67 | -4.76 | 2.633 | –", "-1.28 | -3.65 | 1.431 | –", "-0.88 | -2.52 | 0.630 | –", "-0.46 | -1.32 | 0.159 | (0.944)", "0.00 | 0.00 | 0.000 | (0.562)", "0.25 | 0.71 | 0.041 | 0.325", "0.50 | 1.43 | 0.161 | 0.146", "0.75 | 2.14 | 0.354 | 0.037", "1.00 | 2.86 | 0.618 | 0.000", "1.49 | 4.26 | 1.344 | 0.151", "1.96 | 5.61 | 2.347 | 0.626", "2.41 | 6.88 | 3.614 | 1.431", "2.84 | 8.11 | 5.233 | 2.636"]}, "host_crystal": {"primitive_cell_Å": ["0.0000 0.0000 2.9532", "4.5962 0.0000 0.0000", "0.0000 4.5962 0.0000"], "supercell_matrix": [[3, 0, 2], [-3, 2, 0], [-3, 0, 2]], "nearest_image_Å": 12.8, "means_over_directions_in_r²SCAN": {"optical_permittivity": 7.0, "static_permittivity": 562.0, "mean_longitudinal_optical_phonon_meV": 95}, "masses_of_one_band_and_valley_in_HSE06": {"electron": {"density_of_states": 0.89, "harmonic_mean": 0.84}, "hole": {"density_of_states": 2.6, "harmonic_mean": 2.6}}}, "notes_on_the_results": {"notes_with_values_in_HSE06_unless_they_name_another_method": ["In HSE06 the carrier changes its orbital on the defect between the minima. The curves keep to one orbital, so barriers beyond that change are less sure."]}, "run_times": ["HSE06 relaxation and search for lower electronic states in our DFT code, 3 runs (144 atoms): 37 to 70 s each on one H100.", "HSE06 in our DFT code: both charges' relaxations, the points of both curves, and the searches for lower electronic states (144 atoms): 261 s on one H100.", "HSE06 relaxation of the perfect supercell, and band edges in the primitive cell, in our DFT code (144 atoms): 18 s on one H200.", "HSE06 electron–phonon couplings with the band edges in our DFT code (144 atoms): 165 s on one H100.", "DD-r²SCAN in our DFT code: both charges' relaxations, the points of both curves, and the searches for lower electronic states (144 atoms): 310 s on one H100.", "DD-r²SCAN relaxation of the perfect supercell, and band edges in the primitive cell, in our DFT code (144 atoms): 30 s on one H200.", "HISS in our DFT code: both charges' relaxations, the points of both curves, and the searches for lower electronic states (144 atoms): 420 s on one H100.", "HISS relaxation of the perfect supercell, and band edges in the primitive cell, in our DFT code (144 atoms): 29 s on one H100.", "r²SCAN in our DFT code: both charges' relaxations, the points of both curves, and the searches for lower electronic states (144 atoms): 1,578 s on 32 vCPUs (Intel Xeon 6975P-C).", "r²SCAN relaxation of the perfect supercell, and band edges in the primitive cell, in our DFT code (144 atoms): 14 s on 32 vCPUs (AMD EPYC)."]}